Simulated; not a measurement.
{"series": "The ions of TaCl₃₋ₙ(OEt)ₙ, in the gas", "what_changes": "the number of Cl ligands that OEt replaces, n", "about": "These values are gathered from the members' own records, and the series may have further members that aren't given here. A pair of members is compared in the methods that have both. The methods disagree on it if two put it in opposite orders, each by more than any stated margin, and it's otherwise too close to tell if one is within that margin. Signs are counted likewise. A percentage is null where the mean size is within the margin. Agreement between methods doesn't show that they're right.", "quantities": [{"quantity": "the vertical ionisation energy, in eV", "methods_and_checks": ["Single points in PySCF, in a triple-zeta basis with diffuse functions (quadruple zeta for CCSD(T)), on ωB97X-D3(BJ) structures, with a shared spin–orbit shift and, unless the value is vertical, zero-point energy. A member may never have been made. The check that follows covers only the members that are marked as within it. On 24 measured vertical ionisation energies of transition metals' compounds (d⁰ and d¹⁰ halides and oxides, metallocenes and two carbonyls), ωB97M-V is off by a mean of 0.22 eV (2.3%), which passes the limit of 5% that was set beforehand, as do its trends."], "members": [{"member": "TaCl3", "note": "The methods disagree on the spin of TaCl3: the triplet is lower in PBE0-D3(BJ), by up to 0.03 eV. The relaxed TaCl3 is taken as the singlet in every method. In ωB97M-V, TaCl3 is a mixture of spins (⟨S²⟩ is 0.43, against 0.00 for a pure singlet), and no energy is corrected for that.", "ωB97M-V": 7.82, "PBE0-D3(BJ)": 7.65, "r²SCAN-D4": 7.6, "B2GP-PLYP-D3(BJ)": 7.61, "CCSD(T)": 7.68}, {"member": "TaCl2(OEt)", "note": "In ωB97M-V, TaCl2(OEt) is a mixture of spins (⟨S²⟩ is 0.25, against 0.00 for a pure singlet), and no energy is corrected for that.", "ωB97M-V": 7.02, "PBE0-D3(BJ)": 6.84, "r²SCAN-D4": 6.78, "B2GP-PLYP-D3(BJ)": 6.8, "CCSD(T)": 6.96}, {"member": "Ta(OEt)3", "ωB97M-V": 5.76, "PBE0-D3(BJ)": 5.55, "r²SCAN-D4": 5.44, "B2GP-PLYP-D3(BJ)": 5.61}], "agreement": {"margin": 0.05, "all methods": {"on_each_member's_sign": {"agree": 3, "disagree": 0}, "on_each_pair's_order": {"agree": 3, "disagree": 0}}, "PBE0-D3(BJ) against ωB97M-V": {"on_each_member's_sign": {"agree": 3, "disagree": 0}, "on_each_pair's_order": {"agree": 3, "disagree": 0}, "mean_difference": -0.187, "mean_absolute_difference_as_percent_of_the_mean_size": 2.7, "mean_absolute_difference_in_changes_between_members_as_percent_of_their_mean_size": 1.9}, "r²SCAN-D4 against ωB97M-V": {"on_each_member's_sign": {"agree": 3, "disagree": 0}, "on_each_pair's_order": {"agree": 3, "disagree": 0}, "mean_difference": -0.26, "mean_absolute_difference_as_percent_of_the_mean_size": 3.8, "mean_absolute_difference_in_changes_between_members_as_percent_of_their_mean_size": 4.9}, "B2GP-PLYP-D3(BJ) against ωB97M-V": {"on_each_member's_sign": {"agree": 3, "disagree": 0}, "on_each_pair's_order": {"agree": 3, "disagree": 0}, "mean_difference": -0.193, "mean_absolute_difference_as_percent_of_the_mean_size": 2.8, "mean_absolute_difference_in_changes_between_members_as_percent_of_their_mean_size": 3.4}, "CCSD(T) against ωB97M-V": {"on_each_member's_sign": {"agree": 2, "disagree": 0}, "on_each_pair's_order": {"agree": 1, "disagree": 0}, "mean_difference": -0.1, "mean_absolute_difference_as_percent_of_the_mean_size": 1.3, "mean_absolute_difference_in_changes_between_members_as_percent_of_their_mean_size": 10.0}}}, {"quantity": "the adiabatic ionisation energy, in eV", "methods_and_checks": ["Single points in PySCF, in a triple-zeta basis with diffuse functions (quadruple zeta for CCSD(T)), on ωB97X-D3(BJ) structures, with a shared spin–orbit shift and, unless the value is vertical, zero-point energy. A member may never have been made. Each ion has the lowest form that any start reached. Other isomers weren't searched for, and may lie lower. The check that follows covers only the members that are marked as within it. On 23 measured adiabatic ionisation energies of transition metals' compounds (small oxides, carbonyls, Cp compounds and three monofluorides), ωB97M-V is off by a mean of 0.22 eV (2.9%), which passes the limit of 5% that was set beforehand, as do its trends."], "members": [{"member": "TaCl3", "note": "The methods disagree on the spin of TaCl3: the triplet is lower in PBE0-D3(BJ), by up to 0.03 eV. The relaxed TaCl3 is taken as the singlet in every method. In ωB97M-V, TaCl3 is a mixture of spins (⟨S²⟩ is 0.43, against 0.00 for a pure singlet), and no energy is corrected for that.", "ωB97M-V": 7.69, "PBE0-D3(BJ)": 7.52, "r²SCAN-D4": 7.49, "B2GP-PLYP-D3(BJ)": 7.5, "CCSD(T)": 7.59}, {"member": "TaCl2(OEt)", "note": "In ωB97M-V, TaCl2(OEt) is a mixture of spins (⟨S²⟩ is 0.25, against 0.00 for a pure singlet), and no energy is corrected for that.", "ωB97M-V": 6.89, "PBE0-D3(BJ)": 6.71, "r²SCAN-D4": 6.66, "B2GP-PLYP-D3(BJ)": 6.69, "CCSD(T)": 6.86}, {"member": "Ta(OEt)3", "ωB97M-V": 5.63, "PBE0-D3(BJ)": 5.43, "r²SCAN-D4": 5.32, "B2GP-PLYP-D3(BJ)": 5.49}], "agreement": {"margin": 0.05, "all methods": {"on_each_member's_sign": {"agree": 3, "disagree": 0}, "on_each_pair's_order": {"agree": 3, "disagree": 0}}, "PBE0-D3(BJ) against ωB97M-V": {"on_each_member's_sign": {"agree": 3, "disagree": 0}, "on_each_pair's_order": {"agree": 3, "disagree": 0}, "mean_difference": -0.183, "mean_absolute_difference_as_percent_of_the_mean_size": 2.7, "mean_absolute_difference_in_changes_between_members_as_percent_of_their_mean_size": 1.5}, "r²SCAN-D4 against ωB97M-V": {"on_each_member's_sign": {"agree": 3, "disagree": 0}, "on_each_pair's_order": {"agree": 3, "disagree": 0}, "mean_difference": -0.247, "mean_absolute_difference_as_percent_of_the_mean_size": 3.7, "mean_absolute_difference_in_changes_between_members_as_percent_of_their_mean_size": 5.3}, "B2GP-PLYP-D3(BJ) against ωB97M-V": {"on_each_member's_sign": {"agree": 3, "disagree": 0}, "on_each_pair's_order": {"agree": 3, "disagree": 0}, "mean_difference": -0.177, "mean_absolute_difference_as_percent_of_the_mean_size": 2.6, "mean_absolute_difference_in_changes_between_members_as_percent_of_their_mean_size": 2.9}, "CCSD(T) against ωB97M-V": {"on_each_member's_sign": {"agree": 2, "disagree": 0}, "on_each_pair's_order": {"agree": 1, "disagree": 0}, "mean_difference": -0.065, "mean_absolute_difference_as_percent_of_the_mean_size": 0.9, "mean_absolute_difference_in_changes_between_members_as_percent_of_their_mean_size": 8.8}}}, {"quantity": "the adiabatic electron affinity, in eV", "methods_and_checks": ["Single points in PySCF, in a triple-zeta basis with diffuse functions (quadruple zeta for CCSD(T)), on ωB97X-D3(BJ) structures, with a shared spin–orbit shift and, unless the value is vertical, zero-point energy. A member may never have been made. Each ion has the lowest form that any start reached. Other isomers weren't searched for, and may lie lower. The check that follows covers only the members that are marked as within it. On 36 measured adiabatic electron affinities of transition metals' compounds (mostly oxides and carbonyls, with only two halides), ωB97M-V is off by a mean of 0.20 eV (9.8%), which passes the limit of 12% that was set beforehand, as do its trends."], "members": [{"member": "TaCl3", "note": "The methods disagree on the spin of TaCl3: the triplet is lower in PBE0-D3(BJ), by up to 0.03 eV. The relaxed TaCl3 is taken as the singlet in every method. In ωB97M-V, TaCl3 is a mixture of spins (⟨S²⟩ is 0.43, against 0.00 for a pure singlet), and no energy is corrected for that. Its own record has more doubts.", "ωB97M-V": 1.27, "PBE0-D3(BJ)": 1.42, "r²SCAN-D4": 1.28, "B2GP-PLYP-D3(BJ)": 1.24, "CCSD(T)": 1.3}, {"member": "TaCl2(OEt)", "note": "In ωB97M-V, TaCl2(OEt) is a mixture of spins (⟨S²⟩ is 0.25, against 0.00 for a pure singlet), and no energy is corrected for that."}, {"member": "Ta(OEt)3", "note": "In ωB97M-V the anion lies above the neutral and a free electron, so it's at best metastable. In the reference determinant of B2GP-PLYP-D3(BJ), Ta(OEt)3⁻ is a mixture of spins (⟨S²⟩ is 1.01, against 0.75 for a pure doublet), which makes B2GP-PLYP-D3(BJ) less sure.", "ωB97M-V": -0.42, "PBE0-D3(BJ)": -0.36, "r²SCAN-D4": -0.27, "B2GP-PLYP-D3(BJ)": -0.53}]}, {"quantity": "the peak of the total cross section for ionisation by electrons, in Å²", "methods_and_checks": ["The binary-encounter-Bethe (BEB) model, on PySCF's Hartree–Fock orbitals with its threshold moved to DFT's ionisation energy, or on G₀W₀'s levels from ωB97X-D3(BJ). Both have core potentials beyond Ne. On 1 measured peak cross section of a transition metal's compound, BEB on Hartree–Fock's levels is off by 0.30 Å² (2.0%), but that is too few to judge."], "members": [{"member": "TaCl3", "note": "The methods disagree on the spin of TaCl3: the triplet is lower in PBE0-D3(BJ), by up to 0.03 eV. The relaxed TaCl3 is taken as the singlet in every method. In ωB97M-V, TaCl3 is a mixture of spins (⟨S²⟩ is 0.43, against 0.00 for a pure singlet), and no energy is corrected for that.", "BEB on Hartree–Fock's levels": 13.6, "BEB on G₀W₀'s levels": 15.2}, {"member": "TaCl2(OEt)", "note": "In ωB97M-V, TaCl2(OEt) is a mixture of spins (⟨S²⟩ is 0.25, against 0.00 for a pure singlet), and no energy is corrected for that.", "BEB on Hartree–Fock's levels": 17.5, "BEB on G₀W₀'s levels": 19.7}, {"member": "Ta(OEt)3", "BEB on Hartree–Fock's levels": 25.8, "BEB on G₀W₀'s levels": 29.8}], "agreement": {"BEB on G₀W₀'s levels against BEB on Hartree–Fock's levels": {"on_each_member's_sign": {"agree": 3, "disagree": 0}, "on_each_pair's_order": {"agree": 3, "disagree": 0}, "mean_difference": 2.6, "mean_absolute_difference_as_percent_of_the_mean_size": 13.7, "mean_absolute_difference_in_changes_between_members_as_percent_of_their_mean_size": 19.7}}}, {"quantity": "the mean static electronic polarisability, in Å³", "methods_and_checks": ["ωB97M-V without its VV10 term, in PySCF, with all electrons in x2c-TZVPPall and diffuse functions. The polarisability is the electronic part alone, from the dipole in small static fields. The check that follows covers only the members that are marked as within it. On 16 measured polarisabilities (of hydrides, halides, three metallocenes and OsO4), ωB97M-V is off by a mean of 0.31 Å³ (3.6%), which passes the limit of 6% that was set beforehand, as do its trends."], "members": [{"member": "TaCl3", "note": "The methods disagree on the spin of TaCl3: the triplet is lower in PBE0-D3(BJ), by up to 0.03 eV. The relaxed TaCl3 is taken as the singlet in every method. In ωB97M-V, TaCl3 is a mixture of spins (⟨S²⟩ is 0.43, against 0.00 for a pure singlet), and no energy is corrected for that.", "ωB97M-V": 13.2}, {"member": "TaCl2(OEt)", "note": "In ωB97M-V, TaCl2(OEt) is a mixture of spins (⟨S²⟩ is 0.25, against 0.00 for a pure singlet), and no energy is corrected for that.", "ωB97M-V": 15.9}, {"member": "Ta(OEt)3", "ωB97M-V": 22.5}]}]}